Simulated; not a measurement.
{"formula": "IrO2", "space_group": "Pa-3", "property": "vacancy", "of": {"defect": "Ir vacancy", "charge": 0}, "method": {"name": "r²SCAN supercell, relaxed in a fixed cell", "program": "dft", "known_error": "In 25 pure metals the vacancy's energy was 0.3 eV from the measured one on average and up to 1.1 eV off; no alloy or metallic compound was checked, and of magnetic compounds only two oxides, whose O vacancies were 0.3 and 0.9 eV too high."}, "notes": ["It is in a ferromagnetic supercell of 96 atoms that repeats every 9.8 Å.", "In the compound the chemical potential of Ir is at most its element's, and wherever it is lower, the vacancy costs less by as much.", "The values leave out spin–orbit coupling.", "The remaining notes are on the crystal's structure and ground state.", "A real form can lie above another if it is made at high pressure or temperature. DFT can also misrank two forms, as r²SCAN puts rutile above anatase, and hcp Co above bcc.", "Without a U, r²SCAN can turn an insulating oxide or halide with moments into a metal.", "r²SCAN can give a metal moments that are too large, or that the real one lacks, and can choose the wrong order."], "caution": "The crystal's structure or ground state is in some doubt; see the notes after the results.", "values": {"formation_energy_with_its_atom_put_in_its_element_eV": 3.59, "the_same_with_no_atom_moved_eV": 4.79, "element_as": "fcc Ir (space group Fm-3m)", "change_of_net_moment_muB": null}, "structure": {"cell": {"a": 4.884}, "sites": [["Ir", "4a", 0, 0, 0], ["O", "8c", 0.3494, 0.3494, 0.3494]], "relaxed_in": "r²SCAN", "starting_structure": "a calculated one from the Materials Project"}, "ground_state": {"method": "r²SCAN", "program": "dft", "energy_above_hull_meV_per_atom": 82, "magnetic_order": "ferromagnetic"}, "notes_on_the_results": {"notes": ["Relaxing moves the nearest atoms: 6 O by 0.11 Å outwards.", "A learned potential (PET-OMat) gave DFT its first guess, and found no other low minimum by pushing the atoms around this vacancy.", "The net moment changed by −10.3 μB, which is so much that the whole supercell's magnetisation has probably changed. So it isn't given as the vacancy's own, and the energy includes any such change.", "The remaining notes are on the crystal's structure and ground state.", "The crystal lies 82 meV per atom above another structure of this formula, a measured one (COD 2101854) in space group P4_2/mnm.", "Spin–orbit coupling takes the ground state's density of states at the Fermi level from 0.48 to 0.60 per eV per atom."]}, "run_times": {"this_property": ["The learned potential PET-OMat, relaxations of a supercell with a vacancy (95 atoms, 1 defect position): 57 s on 16 vCPUs (Intel Xeon).", "r²SCAN relaxation in a fixed cell, 2 runs (3×3×3 k-mesh, spin-polarised, 5 steps): 68 s (96 atoms) and 2.6 min (95 atoms) on 16 vCPUs (AMD EPYC).", "r²SCAN single point, 2 runs (12 atoms, spin-polarised): 9 s (6×6×6 k-mesh) and 43 s (2,000 k-points) on 4 vCPUs.", "r²SCAN single point, 2 runs (95 atoms, spin-polarised): 78 s (3×3×3 k-mesh) and 7.0 min (250 k-points) on 16 vCPUs (AMD EPYC).", "Together these used 3.5 vCPU-hours.", "Its runs, timed or not, include those on the perfect crystal, but not any shared ones behind its element's energy."]}}